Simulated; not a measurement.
{"material": "amorphous Al₅₃Si₄₇ oxide", "nominal_atomic_percent": {"Al": 19.38, "O": 63.44, "Si": 17.18}, "how_its_cells_were_made": "The learned potential PET-MAD-S 1.6 cooled 6 melts of about 101 atoms (starting temperature 3800 to 4300 K) at 85 to 94 K/ps, with its pressure corrected to DFT's, to 45% of their starting temperature, and then to 300 K in a few ps. VASP, in r²SCAN+rVV10 without spin, then relaxed each glass's atoms and volume at 0 K. Springs kept the hot anions from pairing. So fast a quench leaves more disorder than a real glass has, and the composition may really crystallise or unmix.", "cell": "Number 5 of 6. One cell's values scatter about the glass's.", "atoms_in_the_cell": {"Al": 18, "O": 61, "Si": 17}, "structure": {"method": "A learned potential's quench, last relaxed in r²SCAN+rVV10 by our DFT code.", "cubic_cell_side_angstrom": 10.762, "positions_angstrom": {"Al": [[9.64, 3.31, 9.32], [6.82, 8.94, 9.59], [7.59, 10.72, 4.05], [10.61, 0.3, 0.88], [7.67, 10.11, 1.05], [9.1, 0.53, 8.97], [6.3, 1.72, 7.67], [6.89, 3.1, 4.75], [2.09, 5.02, 2.82], [4.81, 1.05, 1.37], [0.45, 6.82, 7.9], [2.0, 4.25, 5.35], [2.15, 4.78, 10.05], [7.5, 9.95, 6.63], [0.96, 9.86, 8.7], [3.79, 7.15, 1.22], [6.43, 7.97, 2.24], [2.77, 7.68, 9.42]], "O": [[3.01, 5.48, 5.96], [3.6, 8.61, 10.73], [0.62, 1.82, 1.2], [7.19, 6.78, 3.28], [10.69, 0.0, 9.87], [5.6, 2.41, 9.06], [1.75, 5.53, 8.34], [4.85, 10.69, 2.68], [7.73, 0.56, 7.71], [0.69, 3.6, 9.81], [6.97, 7.06, 9.39], [2.45, 9.45, 2.81], [7.75, 4.62, 4.93], [8.9, 0.73, 1.37], [5.49, 6.62, 0.95], [4.31, 4.53, 7.92], [8.8, 10.06, 5.37], [7.54, 8.55, 7.66], [9.61, 3.92, 6.34], [1.46, 4.4, 1.3], [10.26, 1.41, 5.59], [7.9, 5.72, 0.56], [9.06, 4.99, 2.8], [6.35, 10.31, 5.29], [10.1, 2.04, 8.1], [9.53, 6.85, 8.34], [3.85, 0.53, 0.06], [6.55, 0.88, 0.82], [3.72, 7.16, 8.04], [4.72, 8.2, 2.67], [7.51, 3.22, 1.45], [3.95, 9.72, 4.94], [8.19, 10.04, 9.98], [1.29, 3.12, 6.43], [10.65, 10.15, 7.28], [3.42, 3.62, 10.14], [7.5, 9.56, 2.75], [7.02, 3.04, 6.61], [2.77, 6.34, 10.6], [5.4, 3.72, 4.19], [0.59, 10.04, 4.6], [7.46, 5.89, 6.97], [5.87, 4.72, 9.98], [5.37, 9.75, 9.16], [0.69, 7.07, 6.21], [6.75, 8.69, 0.62], [2.77, 3.64, 3.84], [9.37, 6.62, 4.8], [7.49, 1.66, 4.02], [8.55, 1.99, 10.01], [5.01, 0.81, 6.93], [2.69, 10.03, 8.82], [0.6, 7.7, 3.54], [2.99, 6.36, 2.5], [9.73, 3.88, 0.54], [8.45, 4.25, 8.52], [0.92, 5.25, 4.24], [4.17, 1.52, 4.64], [0.07, 9.75, 1.95], [4.33, 2.53, 2.09], [1.09, 8.09, 8.94]], "Si": [[10.35, 10.57, 5.73], [0.91, 9.24, 3.21], [7.84, 1.83, 0.72], [4.22, 2.82, 3.65], [10.55, 2.63, 6.62], [0.23, 6.69, 4.74], [7.98, 6.98, 8.01], [8.5, 4.51, 1.4], [6.48, 6.01, 10.61], [3.94, 10.04, 9.87], [3.98, 9.51, 3.3], [4.79, 0.26, 5.46], [3.29, 5.72, 7.5], [8.25, 5.83, 3.97], [4.76, 3.75, 9.29], [0.52, 3.29, 0.67], [8.09, 4.34, 6.89]]}}, "density": {"method": "The volume that VASP's r²SCAN+rVV10 gave after the learned potential's quench.", "known_error": "It was 4% from the measured density (root mean square) in 45 oxide glasses and dense films.", "g_per_cm3": 2.58}, "thermal_conductivity": {"method": "Calculated by the harmonic theory of Allen and Feldman, in r²SCAN+rVV10 without spin, by our plane-wave PAW DFT code. That relaxed the cell's atoms again at its volume, to 0.003 eV/Å, and found its force constants by perturbation theory, at 500 eV and Γ. They were interpolated to 4×4×4 wavevectors, with the long-ranged forces of the Born charges. A mode's diffusivity sums its couplings to the others by the heat flux, and we gave that sum's delta function a Gaussian's standard deviation of 1.6 meV, which is four spacings of the lower half of the modes. The modes have Bose–Einstein statistics, and the structure is frozen at every temperature. Anharmonicity, the long free paths of sound waves, any electrons' heat and a film's interfaces are left out.", "known_error": "It usually reads low, and it failed its check on films. For about 55 bulk oxide glasses at room temperature, it gave a median 0.8 of the measured value, and 0.65 to 1.1 for eight in ten. About a quarter of those were measured as diffusivities, which we multiplied by our own heat capacities. For 19 oxide and nitride films the median was 0.8 too, but that range was 0.5 to 1.6, and it predicted the changes between one laboratory's films no better than assuming none. In–Zn and In–Ga–Zn oxides read 0.45 to 0.75, and no oxide of Hf or Zr could be checked. Other temperatures are nearly unchecked, and the cold values can be much lower still, as Si₃N₄'s was at 100 K.", "at_300_k_w_per_m_k": 1.04, "along_x_y_and_z_at_300_k_w_per_m_k": [1.02, 1.05, 1.05], "by_temperature_w_per_m_k": {"100 K": 0.46, "150 K": 0.678, "200 K": 0.837, "250 K": 0.952, "300 K": 1.04, "400 K": 1.15, "500 K": 1.22, "600 K": 1.27}}, "dielectric_response": {"method": "Perturbation theory in r²SCAN+rVV10 by our DFT code, on a shifted 2×2×2 mesh, with the ions' part from the harmonic modes at Γ. One soft mode can dominate that part in a cell.", "known_error": "These weren't themselves checked against measurements. In 356 oxide cells both constants were a median 2% above those of a method in VASP, whose static constant erred by about 25% against measured oxides. That one was 1.6 to 1.8 times too high for five of nine films with much La or Zr, and only 0.4 to 0.6 of the four highest measured constants, those of Nb₂O₅, SrTa₂O₆, LaLuO₃ and a bismuth borate.", "electronic_dielectric_constant": 2.41, "static_dielectric_constant": 5.81, "mean_born_charges_e": {"Al": 2.7, "O": -1.68, "Si": 3.17}}, "run_times": ["r²SCAN+rVV10 relaxation, perturbation theory with a field and Allen–Feldman sums in our DFT code (96 atoms): 343 s on 16 vCPUs (AMD EPYC)."]}